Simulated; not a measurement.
{"formula": "GaAs", "space_group": "F-43m", "property": "point defect", "of": {"defect": "interstitial Li"}, "method": {"name": "r²SCAN supercell at one k-point, searched from several starting structures in PBEsol, corrected for its size, and set against HSE06's band edges, with the energies of the states that are stable or nearly so from a larger supercell of 128 atoms", "program": "VASP 6.6.1, with our DFT code for the band edges and the permittivity, and pydefect 0.10.1 for the correction", "known_error": "This sort of defect wasn't checked systematically, but donors' levels deeper than 0.1 eV were 0.4 eV from measured ones on average, and anion vacancies' 0.6 eV; formation energies were 0.5 eV off for Schottky and Frenkel pairs, nearly all in halides, and a like calculation of neutral oxygen vacancies was 0.8 eV off; those tests had no larger supercell."}, "notes": ["Charges from +1 to −1 were calculated, in a supercell of 54 atoms whose images lie 12.0 Å apart. There, at one mean-value k-point, away from Γ, VASP relaxed eight defect structures with PBEsol, and then, with r²SCAN, the best at each charge that the defect held. A relaxation stops, often at its first step in the second functional, once it is predicted to gain under 4 meV more in the first or 8 meV in the second, and that gain is counted. One that runs out of steps may have up to 50 meV left. The size correction (after Kumagai and Oba) uses a static permittivity of 13.6.", "Only its likeliest places were calculated, so a lower one may have been missed. Only the nearest neighbours are listed, so longer bonds may be left out."], "caution": "Some of these results are doubtful; see the notes after them.", "structure": {"cell": {"a": 5.666}, "sites": [["Ga", "4a", 0, 0, 0], ["As", "4c", 0.25, 0.25, 0.25]], "relaxed_in": "r²SCAN", "starting_structure": "a measured one from the Crystallography Open Database"}, "values": {"host_band_gap_eV": 1.35, "stable_charges": [1, 0], "transition_levels": [{"charges": "+1/0", "above_valence_band_eV": 1.35, "below_conduction_band_eV": 0.01, "kind": "shallow donor"}], "formation_energy_with_fermi_level_at_valence_band_top_eV": {"+1": -0.14, "0": 1.2}, "formation_energy_with_fermi_level_in_mid_gap_eV": 0.53, "growth_for_these_energies": {"favours_the_defect": "most", "chemical_potentials_from_elements_at_0_K_eV": {"Li": -0.87}, "in_equilibrium_with": ["solid Li₂Ga₇ from the Materials Project", "solid Li₃GaAs₂ from our own calculations"]}}, "ground_state": {"method": "r²SCAN", "program": "our DFT code", "energy_above_hull_meV_per_atom": 0, "magnetic_order": "none"}, "notes_on_the_results": {"notes": ["Aligned by the mean electrostatic potential, HSE06's valence-band top lies 0.16 eV below r²SCAN's, and its conduction-band bottom 0.25 eV above r²SCAN's, whose gap is 0.94 eV with the supercell's settings. Unless it is said below, a deep level stays put while those edges move, so its depth changes by that edge's shift.", "With r²SCAN, VASP also relaxed the states that are stable or nearly so in a larger supercell, of 128 atoms whose images lie 16.0 Å apart, and corrected them likewise. That changed their energies by −0.01 eV at +1. The results include those changes, while the structures and any other state's energy are the first cell's. Counting from the valence-band top, the first cell alone gave (+1/0) shallow, under 0.01 eV from the conduction-band bottom by a hydrogen-like model.", "The level (+1/0) is shallow: no deeper state of its electron was found by a search that began in PBEsol, and a hydrogen-like model with a calculated band mass of 0.072 free-electron masses binds it by under 0.01 eV.", "At a charge of +1, it has 4 As at 2.46 to 2.54 Å and 6 Ga at 2.83 to 2.93 Å.", "From its element at 0 K, whatever else that would form, it costs 0.87 eV less.", "With the Fermi level at the valence-band top, the formation energy is 4.46 eV at a charge of −1. By these runs that charge is never stable, and in a larger cell the defect may not keep it.", "With the Fermi level less than 0.14 eV above the valence-band top its energy is below zero, so it would form until it had pushed the Fermi level back.", "The functionals r²SCAN, HSE06 and DD-RSH-CAM agree that this defect can turn positive (a donor level), and that it is stable at a charge of +1 and 0. A level counts here however deep it is, and needn't dope the crystal. The one level that can be compared is (+1/0): r²SCAN, HSE06 and DD-RSH-CAM make it shallow by the same hydrogen-like model, and differ by under 1% of the gap. These results aren't independent: each hybrid starts from r²SCAN's structures and spins and tries no other charge, and r²SCAN takes HSE06's band edges.", "Across a series of dopants between the atoms in this crystal, r²SCAN, HSE06 and DD-RSH-CAM mostly agree on the trend of the levels that all three give as values. Among 16 dopants, 66 pairs of those levels have the same charges and lie at least 5% of the gap apart in some functional, and all three put 65 of these pairs in the same order. That leaves out any level that one of them doesn't settle, on which they may agree less. On whether a dopant can turn positive, negative, both or neither anywhere in the gap, they agree for 18 of the 18 whose stable charges all three give.", "The remaining notes are on the crystal's structure and ground state.", "At its size, the gap in r²SCAN is typically 20 to 40% too narrow, by our tests, and can be under half the real one."]}, "run_times": {"this_property": ["Our DFT code, r²SCAN single point (2 atoms, 6×6×6 k-mesh): 3 s on 4 vCPUs (AMD EPYC).", "Our DFT code, HSE06 single point with band energies (2 atoms, 7×7×7 k-mesh, bands at 1 k-point): 8 s on 16 vCPUs (AMD EPYC).", "Our DFT code, r²SCAN single point with band energies (2 atoms, 7×7×7 k-mesh, bands at 4 k-points): 4 s on 4 vCPUs (AMD EPYC).", "Our DFT code, r²SCAN DFPT Γ-point phonons, permittivity and Born charges with their ground state (2 atoms, 8×8×8 k-mesh, further k-points of its own for the field's response): 16 s on 4 vCPUs (Intel Xeon).", "pydefect, finite-size charge corrections, 11 runs: 2 to 4 s each on 4 vCPUs, summing to 30 s.", "Its runs, timed or not, include those on the perfect crystal, and any on an element, but not those behind its hull of competing phases."]}}